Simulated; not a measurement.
{"title": "On α-cristobalite SiO₂(101) with 4.9 F per nm², AlF(CH₃)₂ hands one CH₃ to one Si atom, and leaves with one of the surface's halogen atoms", "sort": "barrier of a ligand exchange", "process": "A model of a step in thermal atomic layer etching. Materials and reagents are varied systematically, so this pair needn't be a known or workable etch.", "equation": "F* + AlF(CH₃)₂ → CH₃* + AlF₂(CH₃)", "notation": "A star marks what is bound to the surface. Each gas is the one written molecule, though some would condense or form dimers, as those of Al and Ga do strongly.", "surface": "α-cristobalite SiO₂(101) with 4.9 F per nm². The reacting atom is one of the top Si atoms, chosen for its bonds to F. It starts with 3 O and 1 F as neighbours, of which 1 F is terminal. Only paths that hand the ligand to that atom were searched.", "series": [{"series": "On fluorides and fluorinated surfaces, AlF(CH₃)₂ hands one CH₃ to a metal atom, and leaves with one of the surface's halogen atoms", "what_changes": "the surface", "here": "α-cristobalite SiO₂(101) with 4.9 F per nm²"}, {"series": "On α-cristobalite SiO₂(101) with 4.9 F per nm², a reagent hands one CH₃ to one Si atom, and leaves with one of the surface's halogen atoms", "what_changes": "the reagent", "here": "AlF(CH₃)₂"}, {"series": "On α-cristobalite SiO₂(101) with 4.9 F per nm², a compound of Al hands one CH₃ to one Si atom, and leaves with one of the surface's halogen atoms", "what_changes": "the ligands that stay", "here": "AlF(CH₃)₂"}], "method": {"slab": "The slab was cut from the bulk crystal, with two sheets of tetrahedra. Its lowest layers are held at the bulk's places, and their cut bonds are capped with H. Its top was annealed with the learned potential PET-MAD-S 1.6, and r²SCAN+rVV10 then chose among several forms. For this record DFT relaxed all but the 40 held atoms of the slab's 104 (Si₃₂H₈O₅₆F₈), in a periodic cell of 12.86 by 12.86 Å at 99° (1.63 nm²) that is 25 Å high.", "dft": "Plane-wave PAW DFT, with a cutoff of 570 eV (around which the plane waves fade out), the Γ point alone, Gaussian smearing of 0.02 eV and a dipole correction. Each gas is one molecule in a box, at the same cutoff. Structures were converged on r²SCAN+rVV10's own forces, to 0.03 eV/Å unless a doubt says otherwise, by our optimiser, in which a learned potential only chooses the next point. Each energy is then a single point with a search for lower electronic states, magnetic ones included. The values in HSE06-D3(BJ), rev-vdW-DF2, RPBE and ωB97M-V are such single points on r²SCAN+rVV10's structures, and not those methods' own minima or saddles. RPBE has no dispersion term, so can put a state that dispersion binds, as it does a large adsorbed molecule, far too high.", "search": "Paths were searched with the potential PET-MAD (PET-MAD-S 1.6, learned from r²SCAN without spin), with D3(BJ) added. From 2 choices of reacting atoms it relaxed 224 poses with the bonds half made, tried to climb from 33 of them to saddles, and drove the bonds from 20 other starts, and found 28 paths, repeats included. 3 of the lowest paths were then tried in DFT. The record gives one that runs downhill from the gas if there is one, and otherwise the lowest, preferring those without side reactions. Each saddle has a negative curvature in DFT, and was followed down on both sides. A lower path, or another reaction altogether, may exist. Any barrier between the gas and the path's start wasn't searched for in DFT. Where a path's products lie above its saddle, it was ranked mostly by their energy in the potential. The potential also searched for deeper bound states, from about 30 starts in which the ligand had already passed. By the potential, none was deep enough for its rise to the products to exceed the path's largest.", "clusters": "A value “on a cluster” is the slab's in ωB97M-V, plus the named method's less ωB97M-V's on C2H12AlF3O3Si2, which is cut from each structure around the reacting atoms, with H on its 6 cut bonds. A gas is its own cluster. Those runs are the DFT code's, all-electron and scalar-relativistic, with the functionals in x2c-TZVPPall with added diffuse functions, and with no counterpoise correction. CCSD(T) is on restricted Hartree–Fock orbitals, with a frozen core and frozen natural orbitals, in x2c-TZVPPall, and MP2 adds the step to x2c-QZVPPall with diffuse functions, without extrapolating. Whatever the cluster leaves out, such as most of a molecule's binding by dispersion, stays the hybrid's. As a test of the cut, the change from r²SCAN+rVV10 to ωB97M-V in the barrier differs by 0.02 eV between cluster and slab, or 2% of that value.", "zero_point_terms": "They are harmonic, from the vibrations of 15 atoms at and around the reacting bonds, with all the others held.", "warnings": "The optimiser's points go through the program's interface for dynamics, which can warn of a trajectory's energy whenever the search jumps to an unrelated structure. A real change of electronic state at a given structure shows against its single point, and is then listed as a doubt."}, "known_errors": ["This sort missed our check against the temperatures at which chlorosilanes begin to exchange Cl for F on fluoride powders, which tests only an order. Over 14 cases, the path's highest point over the free reagent in r²SCAN+rVV10 put 16 of 22 like pairs (73%) in the measured order, where the mark was 75% and chance gives 50%. No other reagent or sort of surface was tested. Si(CH₃)₄, which doesn't react, lay above SiCl₄ on 5 of the 5 fluorides that have both values, where the mark was 5 of 6. No single step's measured barrier was found.", "A search with twice the effort and another seed led DFT to a highest saddle or a product over 0.1 eV lower in 8 of 28 repeated cases (by up to 1.19 eV), and to another sort of outcome in 3. On bare oxides alone, it found a lower one in 4 of 7. A finer k-mesh changed 14 cases' energies by 0.003 eV on average (0.4% of their mean size), and by at most 0.01.", "Molecules and crystals passed our check of the changes between like cases, against measured or tabulated enthalpies, which include the vibrations that these energies lack. r²SCAN+rVV10's mean errors, with their shares of the enthalpies' mean size, were 0.17 eV (5%) for 19 sublimations of halides, 0.10 eV (9%) for 13 gaseous dimers and adducts, 0.31 eV (33%) for 9 gas reactions that each exchange two to four F for Cl (half of it from InF₃ alone) and 0.33 eV (35%) for 4 reactions that form gaseous acetylacetonates. In the first two groups its values mostly lie above the enthalpies. On r²SCAN+rVV10's structures the four shares were 4, 8, 50 and 52% in HSE06-D3(BJ); 11, 10, 39 and 46% in rev-vdW-DF2; 43, 42, 41 and 53% in RPBE; 4, 5, 35 and 24% in ωB97M-V.", "Energies are electronic ones, extrapolated to no smearing, with no zero-point, thermal or entropy terms and no spin–orbit coupling. They hold for this slab and coverage, and the slab's size wasn't varied for this case."], "reacting_bonds": {"site_and_mechanism": "Al goes to a terminal F of the same Si atom", "bonds_to_form": ["C111–Si82", "Al105–F102"], "bonds_to_break": ["Al105–C111"], "bonds_free_to_break_or_stay": ["F102–Si82"]}, "outcome": "One saddle was found on the path.", "values": [{"quantity": "barrier", "definition": "The energy of the saddle less that of intermediate 1.", "eV": {"r²SCAN+rVV10": 0.85, "CCSD(T) on a cluster": 0.97, "HSE06-D3(BJ)": 0.86, "rev-vdW-DF2": 0.82, "RPBE": 0.99, "ωB97M-V": 0.89}, "agreement": "The slab's 4 methods with dispersion span 0.07 eV, or 8% of r²SCAN+rVV10's value.", "zero_point_term_to_add_eV": {"r²SCAN+rVV10": 0.03}}, {"quantity": "saddle's energy from the gas", "definition": "The energy of the saddle less that of the reactants apart. It's negative where the saddle lies below the gas's level.", "eV": {"r²SCAN+rVV10": 0.23, "CCSD(T) on a cluster": 0.4, "HSE06-D3(BJ)": 0.28, "rev-vdW-DF2": 0.37, "RPBE": 1.03, "ωB97M-V": 0.3}, "agreement": "The slab's 4 methods with dispersion agree on the sign, and span 0.14 eV, or 61% of r²SCAN+rVV10's value. RPBE, without dispersion, has the same sign as r²SCAN+rVV10.", "zero_point_term_to_add_eV": {"r²SCAN+rVV10": 0.06}}, {"quantity": "reverse barrier", "definition": "The energy of the saddle less that of intermediate 2. Each method takes its own largest such value, among the sound states that it calculated, so in RPBE it's from the path's end to the saddle.", "eV": {"r²SCAN+rVV10": 1.58, "CCSD(T) on a cluster": 1.72, "HSE06-D3(BJ)": 1.6, "rev-vdW-DF2": 1.57, "RPBE": 1.6, "ωB97M-V": 1.63}, "agreement": "The slab's 4 methods with dispersion span 0.06 eV, or 4% of r²SCAN+rVV10's value.", "zero_point_term_to_add_eV": {"r²SCAN+rVV10": -0.01}}, {"quantity": "largest rise", "definition": "Each method's own largest rise from one state to a later one, between the reactants and the products, among the states that it calculated. In r²SCAN+rVV10 it's from intermediate 1 to the saddle.", "eV": {"r²SCAN+rVV10": 0.85, "CCSD(T) on a cluster": 0.97, "HSE06-D3(BJ)": 0.86, "rev-vdW-DF2": 0.82, "RPBE": 1.03, "ωB97M-V": 0.89}, "agreement": "The slab's 4 methods with dispersion span 0.07 eV, or 8% of r²SCAN+rVV10's value.", "zero_point_term_to_add_eV": {"r²SCAN+rVV10": 0.03}}, {"quantity": "adsorption energy", "definition": "The energy of intermediate 1 less that of the reactants apart. It's negative where the gas binds. That state is a chemically bound adduct, with Al105–F102 formed. Only places near the reacting sites were searched.", "eV": {"r²SCAN+rVV10": -0.62, "CCSD(T) on a cluster": -0.57, "HSE06-D3(BJ)": -0.58, "rev-vdW-DF2": -0.46, "RPBE": 0.04, "ωB97M-V": -0.59}, "agreement": "The slab's 4 methods with dispersion agree on the sign, and span 0.16 eV, or 26% of r²SCAN+rVV10's value. RPBE, without dispersion, has the opposite sign to r²SCAN+rVV10.", "zero_point_term_to_add_eV": {"r²SCAN+rVV10": 0.03}}, {"quantity": "reaction energy", "definition": "The energy of the products apart less that of the reactants apart. It's negative where the step releases energy. The surface after was relaxed from this path's end, and may not be in its lowest form.", "eV": {"r²SCAN+rVV10": -0.6, "CCSD(T) on a cluster": -0.63, "rev-vdW-DF2": -0.67, "RPBE": -0.56, "ωB97M-V": -0.63}, "zero_point_term_to_add_eV": {"r²SCAN+rVV10": 0.03}}, {"quantity": "reaction energy before anything leaves", "definition": "The energy of the path's end less that of the reactants apart.", "eV": {"r²SCAN+rVV10": -1.24, "CCSD(T) on a cluster": -1.22, "HSE06-D3(BJ)": -1.26, "rev-vdW-DF2": -1.15, "RPBE": -0.57, "ωB97M-V": -1.22}, "agreement": "The slab's 4 methods with dispersion agree on the sign, and span 0.11 eV, or 9% of r²SCAN+rVV10's value. RPBE, without dispersion, has the same sign as r²SCAN+rVV10.", "zero_point_term_to_add_eV": {"r²SCAN+rVV10": 0.06}}, {"quantity": "desorption energy of what leaves", "definition": "The energy of the products apart less that of the path's end. It includes the surface's relaxation afterwards, and no barrier to it was searched for.", "eV": {"CCSD(T) on a cluster": 0.59, "HSE06-D3(BJ)": 0.62, "rev-vdW-DF2": 0.48, "RPBE": 0.0, "ωB97M-V": 0.59}, "zero_point_term_to_add_eV": {"r²SCAN+rVV10": -0.03}}], "rate_constants": {"about": "log₁₀ of rates in s⁻¹ over one saddle at one site, by harmonic transition-state theory. Each takes its method's energies, and r²SCAN+rVV10's quantum vibrations of the atoms that the zero-point terms cover, with those under 50 cm⁻¹ raised to that. The spread is that of the methods with dispersion. It isn't the whole error, since tunnelling, other paths, anharmonic motion and the other atoms' entropy are left out. None is given where a barrier is too low for the theory, or from a molecule that the method binds by under 3kT. They haven't been checked against measurements, and aren't rates of growth or etching.", "tables": [{"of": "From the gas over the saddle. It's for a free site and an ideal gas at 1 Torr, and holds while adsorbed molecules mostly desorb again. None is given where they would mostly fill the site.", "rates": [{"celsius": 150, "log10_per_second": {"r²SCAN+rVV10": -4.2, "CCSD(T) on a cluster": -6.3, "HSE06-D3(BJ)": -4.8, "rev-vdW-DF2": -5.8, "RPBE": -13.8, "ωB97M-V": -5.1}, "spread_in_decades": 2.1}, {"celsius": 250, "log10_per_second": {"r²SCAN+rVV10": -3.5, "CCSD(T) on a cluster": -5.2, "HSE06-D3(BJ)": -4.0, "rev-vdW-DF2": -4.8, "RPBE": -11.2, "ωB97M-V": -4.2}, "spread_in_decades": 1.7}, {"celsius": 350, "log10_per_second": {"r²SCAN+rVV10": -3.0, "CCSD(T) on a cluster": -4.4, "HSE06-D3(BJ)": -3.4, "rev-vdW-DF2": -4.1, "RPBE": -9.5, "ωB97M-V": -3.6}, "spread_in_decades": 1.4}]}, {"of": "From intermediate 1 over the saddle. The molecule can desorb instead, so this doesn't rank gases by how readily they react.", "rates": [{"celsius": 150, "log10_per_second": {"r²SCAN+rVV10": 0.7, "CCSD(T) on a cluster": -0.7, "HSE06-D3(BJ)": 0.6, "rev-vdW-DF2": 1.0, "RPBE": null, "ωB97M-V": 0.2}, "spread_in_decades": 1.7}, {"celsius": 250, "log10_per_second": {"r²SCAN+rVV10": 2.7, "CCSD(T) on a cluster": 1.5, "HSE06-D3(BJ)": 2.6, "rev-vdW-DF2": 2.9, "RPBE": null, "ωB97M-V": 2.2}, "spread_in_decades": 1.4}, {"celsius": 350, "log10_per_second": {"r²SCAN+rVV10": 4.0, "CCSD(T) on a cluster": 3.0, "HSE06-D3(BJ)": 3.9, "rev-vdW-DF2": 4.2, "RPBE": null, "ωB97M-V": 3.6}, "spread_in_decades": 1.2}]}, {"of": "Backwards from intermediate 2 over the saddle. The molecule can desorb instead, so this doesn't rank gases by how readily they react.", "rates": [{"celsius": 150, "log10_per_second": {"r²SCAN+rVV10": -6.8, "CCSD(T) on a cluster": -8.5, "HSE06-D3(BJ)": -7.1, "rev-vdW-DF2": -6.7, "RPBE": null, "ωB97M-V": -7.4}, "spread_in_decades": 1.8}, {"celsius": 250, "log10_per_second": {"r²SCAN+rVV10": -3.3, "CCSD(T) on a cluster": -4.6, "HSE06-D3(BJ)": -3.5, "rev-vdW-DF2": -3.2, "RPBE": null, "ωB97M-V": -3.7}, "spread_in_decades": 1.4}, {"celsius": 350, "log10_per_second": {"r²SCAN+rVV10": -0.8, "CCSD(T) on a cluster": -2.0, "HSE06-D3(BJ)": -1.0, "rev-vdW-DF2": -0.8, "RPBE": null, "ωB97M-V": -1.2}, "spread_in_decades": 1.2}]}]}, "notes": ["Where two minima follow each other on the path, the saddle between them wasn't located. They can differ in conformation or in bonding.", "The bond Al105–F102 is already made at the path's start, so the reagent is chemically bound there, and any barrier to that bond's forming is unknown."], "states": {"about": "All of these are r²SCAN+rVV10's, unless a key names another method. An atom's number is its place in the cell, and a bonded neighbour is any atom within about 1.3 times the sum of the covalent radii, which at a saddle can be a mere contact. Energies count from the surface before the step, with any arriving gas far away. An imaginary wavenumber is from DFT's curvature along a direction that the optimiser's model gave, so its size is a lower limit. Stiff vibrations are the harmonic ones above 1300 cm⁻¹, of the atoms around the reacting bonds alone. A slab's gap and edges are those of the whole thin slab at its k-points, surface states and underside included, so they aren't the material's own. Where a molecule has no bound empty level, its LUMO is a state of its box. The dipole is the whole cell's, and is positive where its positive end is on top.", "in_order": [{"state": "the surface before the step", "is": "a minimum", "lengths_Å": {"F102–Si82": 1.57}, "bonded_neighbours_Å": {"Si82": "F102 1.57, O86 1.61, O80 1.61, O58 1.62", "F102": "Si82 1.57"}, "bader_charges_e": {"Si82": 3.37, "F102": -0.86}, "gap_eV": {"r²SCAN+rVV10": 7.07, "HSE06-D3(BJ)": 8.23}, "band_edges_from_the_vacuum_eV": {"r²SCAN+rVV10": {"highest_filled": -9.39, "lowest_empty": -2.32}, "HSE06-D3(BJ)": {"highest_filled": -10.29, "lowest_empty": -2.06}}, "dipole_e_Å": -1.07}, {"state": "the arriving gas", "is": "a molecule of AlC₂H₆F", "lengths_Å": {"Al105–C111": 1.94}, "bonded_neighbours_Å": {"Al105": "F106 1.66, C107 1.94, C111 1.94", "C111": "H114 1.09, H112 1.09, H113 1.09, Al105 1.94"}, "bader_charges_e": {"Al105": 2.41, "C111": -0.77}, "homo_lumo_gap_eV": {"r²SCAN+rVV10": 6.17, "HSE06-D3(BJ)": 6.67}}, {"state": "the path's start", "is": "a minimum", "energy_eV": -0.62, "lengths_Å": {"C111–Si82": 4.03, "Al105–F102": 2.19, "Al105–C111": 1.94, "F102–Si82": 1.61}}, {"state": "intermediate 1", "is": "a minimum", "energy_eV": -0.62, "lengths_Å": {"C111–Si82": 4.03, "Al105–F102": 2.19, "Al105–C111": 1.94, "F102–Si82": 1.61}, "bonded_neighbours_Å": {"Si82": "O86 1.59, O80 1.60, O58 1.60, F102 1.61", "F102": "Si82 1.61, Al105 2.19", "Al105": "F106 1.68, F102 2.19, C107 1.94, C111 1.94", "C111": "H112 1.09, H114 1.09, H113 1.09, Al105 1.94"}, "bader_charges_e": {"Si82": 3.37, "F102": -0.89, "Al105": 2.45, "C111": -0.74}, "gap_eV": {"r²SCAN+rVV10": 4.39, "HSE06-D3(BJ)": 5.31}, "dipole_e_Å": -1.06}, {"state": "the saddle", "is": "a saddle", "energy_eV": 0.23, "lengths_Å": {"C111–Si82": 2.21, "Al105–F102": 1.83, "Al105–C111": 2.05, "F102–Si82": 1.74}, "angles_deg": {"Al105–C111–Si82": 82, "F102–Si82–C111": 85, "C111–Al105–F102": 88, "Si82–F102–Al105": 103}, "imaginary_wavenumber_per_cm": 53, "bonded_neighbours_Å": {"Si82": "O80 1.62, O86 1.63, O58 1.68, F102 1.74, C111 2.21", "F102": "Si82 1.74, Al105 1.83", "Al105": "F106 1.65, F102 1.83, C107 1.92, C111 2.05", "C111": "H114 1.09, H112 1.09, H113 1.11, Al105 2.05, Si82 2.21"}, "bader_charges_e": {"Si82": 3.31, "F102": -0.92, "Al105": 2.5, "C111": -0.85}, "gap_eV": {"r²SCAN+rVV10": 5.94, "HSE06-D3(BJ)": 6.88}, "dipole_e_Å": -0.72}, {"state": "intermediate 2", "is": "a minimum", "energy_eV": -1.35, "lengths_Å": {"C111–Si82": 1.82, "Al105–F102": 1.67, "Al105–C111": 4.07, "F102–Si82": 4.74}, "bonded_neighbours_Å": {"Si82": "O86 1.63, O80 1.63, O58 1.64, C111 1.82", "F102": "Al105 1.67", "Al105": "F106 1.65, F102 1.67, F98 2.01, C107 1.93", "C111": "H114 1.09, H113 1.09, H112 1.09, Si82 1.82"}, "bader_charges_e": {"Si82": 3.25, "F102": -0.89, "Al105": 2.53, "C111": -0.83}, "gap_eV": {"r²SCAN+rVV10": 5.62, "HSE06-D3(BJ)": 6.61}, "dipole_e_Å": -1.08, "other_bonds_since_the_reactants": "F98–Al105 formed"}, {"state": "the path's end", "is": "a minimum", "energy_eV": -1.24, "lengths_Å": {"C111–Si82": 1.83, "Al105–F102": 1.65, "Al105–C111": 4.42, "F102–Si82": 5.07}, "bonded_neighbours_Å": {"Si82": "O86 1.63, O80 1.63, O58 1.64, C111 1.83", "F102": "Al105 1.65", "Al105": "F102 1.65, F106 1.66, F98 2.00, C107 1.93", "C111": "H114 1.09, H113 1.09, H112 1.09, Si82 1.83"}, "bader_charges_e": {"Si82": 3.25, "F102": -0.88, "Al105": 2.53, "C111": -0.82}, "gap_eV": {"r²SCAN+rVV10": 5.44, "HSE06-D3(BJ)": 6.45}, "dipole_e_Å": -1.1, "other_bonds_since_the_reactants": "F98–Al105 formed"}, {"state": "the surface after the step", "is": "a minimum", "lengths_Å": {"C111–Si82": 1.83}, "stiff_vibrations_per_cm": [1442, 1448, 3040, 3116, 3120], "bonded_neighbours_Å": {"Si82": "O86 1.63, O80 1.63, O58 1.64, C111 1.83", "C111": "H114 1.09, H112 1.09, H113 1.09, Si82 1.83"}, "bader_charges_e": {"Si82": 3.26, "C111": -0.81}, "gap_eV": {"r²SCAN+rVV10": 6.92, "HSE06-D3(BJ)": 7.95}, "band_edges_from_the_vacuum_eV": {"r²SCAN+rVV10": {"highest_filled": -8.91, "lowest_empty": -1.99}, "HSE06-D3(BJ)": {"highest_filled": -9.68, "lowest_empty": -1.74}}, "dipole_e_Å": -0.76}, {"state": "the leaving gas", "is": "a molecule of AlCH₃F₂", "lengths_Å": {"Al105–F102": 1.64}, "stiff_vibrations_per_cm": [1445, 1446, 3038, 3102, 3125], "bonded_neighbours_Å": {"F102": "Al105 1.64", "Al105": "F106 1.64, F102 1.64, C107 1.92"}, "bader_charges_e": {"F102": -0.88, "Al105": 2.49}, "homo_lumo_gap_eV": {"r²SCAN+rVV10": 7.11, "HSE06-D3(BJ)": 7.7}}]}, "structures": {"about": "Positions in Å of the reacting groups and the atoms that hold them, with the vacuum along +z. The minima and saddles are r²SCAN+rVV10's. The slab is periodic in its plane, so two bonded atoms may be printed a cell apart.", "the path's start": "O58 3.66 1.52 11.73; O80 2.14 3.50 12.43; Si82 3.51 2.74 12.75; O86 4.75 3.75 12.80; F98 3.40 -1.57 13.74; F102 3.44 2.15 14.24; Al105 5.02 2.09 15.76; F106 6.24 1.92 14.62; C107 4.45 0.46 16.62; H108 3.44 0.53 17.03; H109 4.47 -0.39 15.93; H110 5.11 0.20 17.46; C111 4.75 3.91 16.40; H112 5.28 4.09 17.34; H113 5.12 4.66 15.69; H114 3.70 4.13 16.60", "the saddle": "O58 3.70 1.70 11.68; O80 2.11 3.47 12.42; Si82 3.48 2.78 12.95; O86 4.88 3.61 12.84; F98 3.39 -1.64 13.80; F102 3.41 1.39 14.00; Al105 3.46 2.14 15.67; F106 5.06 2.06 16.06; C107 2.04 1.51 16.80; H108 1.07 1.58 16.30; H109 2.20 0.47 17.08; H110 1.98 2.09 17.73; C111 3.05 3.94 14.78; H112 1.99 4.00 15.07; H113 3.67 4.23 15.65; H114 3.23 4.80 14.14", "the path's end": "O58 3.65 1.57 11.72; O80 2.18 3.60 12.40; Si82 3.47 2.72 12.88; O86 4.78 3.69 12.85; F98 3.42 -1.57 13.71; F102 4.20 -1.02 16.23; Al105 3.38 -2.30 15.57; F106 4.28 -3.63 15.16; C107 1.48 -2.51 15.84; H108 0.93 -1.58 15.70; H109 1.05 -3.26 15.16; H110 1.25 -2.85 16.85; C111 3.23 2.00 14.54; H112 2.32 1.39 14.56; H113 4.07 1.36 14.84; H114 3.12 2.78 15.29"}, "run_times": ["search for a molecule's low forms with the learned potential OrbMol-v2, 2 runs (7 to 10 atoms): 15 to 18 s each on 8 vCPUs (AMD EPYC).", "search for the step's paths with the learned potential PET-MAD and D3(BJ) (114 atoms): 3,602 s on 16 vCPUs (AMD EPYC).", "r²SCAN+rVV10 relaxation, with the learned potential PET-MAD choosing the steps, 7 runs (104 to 114 atoms): 36 to 124 s each on 16 vCPUs (AMD EPYC).", "r²SCAN+rVV10 single point, with a search for lower electronic states, 12 runs (104 to 114 atoms): 45 to 173 s each on 16 vCPUs (AMD EPYC, AMD EPYC 9755, Intel Xeon, Intel Xeon 6975P-C, Intel Xeon Platinum 8488C).", "r²SCAN+rVV10 relaxation of a molecule in the DFT code, with the learned potential PET-MAD choosing the steps, 3 runs (7 to 10 atoms): 23 to 71 s each on 8 vCPUs (AMD EPYC 9755, Intel Xeon).", "r²SCAN+rVV10 single point of a molecule in the DFT code, with a search for lower electronic states, 5 runs (7 to 10 atoms): 30 to 61 s each on 8 vCPUs (AMD EPYC, AMD EPYC 9755, Intel Xeon).", "r²SCAN+rVV10 search for saddles and their ends in the DFT code, with the learned potential PET-MAD choosing the steps (114 atoms): 1,923 s on 16 vCPUs (AMD EPYC).", "rev-vdW-DF2 single point of a molecule in the DFT code, with a search for lower electronic states, 4 runs (7 to 10 atoms): 19 to 26 s each on 8 vCPUs (AMD EPYC, AMD EPYC 9755).", "RPBE single point of a molecule in the DFT code, with a search for lower electronic states, 4 runs (7 to 10 atoms): 10 to 17 s each on 8 vCPUs (AMD EPYC, AMD EPYC 9755, Intel Xeon).", "HSE06-D3(BJ) single point of a molecule in the DFT code, with a search for lower electronic states, 4 runs (7 to 10 atoms): 22 to 31 s each on 8 vCPUs (AMD EPYC, AMD EPYC 9755).", "ωB97M-V single point of a molecule in the DFT code, with a search for lower electronic states, 3 runs (7 to 10 atoms): 83 to 117 s each on 8 vCPUs (AMD EPYC, AMD EPYC 9755, Intel Xeon 6975P-C).", "rev-vdW-DF2 single point, with a search for lower electronic states, 3 runs (104 to 107 atoms): 32 to 52 s each on 16 vCPUs (AMD EPYC).", "RPBE single point, with a search for lower electronic states, 3 runs (104 to 107 atoms): 19 to 46 s each on 16 vCPUs (AMD EPYC).", "HSE06-D3(BJ) single point, with a search for lower electronic states, 2 runs (104 to 107 atoms): 16 to 18 s each on one H200.", "ωB97M-V single point, with a search for lower electronic states, 2 runs (104 to 107 atoms): 29 to 31 s each on one H200.", "rev-vdW-DF2 single points on 5 structures in the DFT code, with a search for lower electronic states (114 atoms): 348 s on 16 vCPUs (AMD EPYC 9755).", "RPBE single points on 5 structures in the DFT code, with a search for lower electronic states (114 atoms): 545 s on 16 vCPUs (Intel Xeon).", "HSE06-D3(BJ) single points on 5 structures in the DFT code, with a search for lower electronic states (114 atoms): 77 s on one H100.", "ωB97M-V single points on 5 structures in the DFT code, with a search for lower electronic states (114 atoms): 156 s on one H100.", "r²SCAN+rVV10 force constants by finite differences in the DFT code, 6 runs (104 to 114 atoms): 197 to 1,395 s each on 16 vCPUs (AMD EPYC, AMD EPYC 9755, Intel Xeon Platinum 8488C).", "r²SCAN+rVV10 force constants by finite differences in the DFT code, 2 runs (7 to 10 atoms): 167 to 361 s each on 8 vCPUs (AMD EPYC, AMD EPYC 9755).", "search for bound states with the learned potential PET-MAD and D3(BJ) (114 atoms): 298 s on 16 vCPUs (AMD EPYC).", "HSE06-D3(BJ) single point, with a search for lower electronic states (104 atoms): 127 s on 16 vCPUs (AMD EPYC).", "ωB97M-V single point, with a search for lower electronic states (104 atoms): 360 s on 16 vCPUs (AMD EPYC).", "search for low forms with the learned potential PET-MAD and D3(BJ) (107 atoms): 985 s on 16 vCPUs (Intel Xeon).", "r²SCAN+rVV10 relaxation of a molecule in the DFT code, with the learned potential OrbMol-v2 choosing the steps, 2 runs (7 to 10 atoms): 18 to 28 s each on 16 vCPUs (AMD EPYC).", "a run of the DFT code that needed more memory (10 atoms): 49 s on 8 vCPUs (AMD EPYC).", "ωB97M-V single point of a molecule in the DFT code, with a search for lower electronic states (10 atoms): 19 s on one H200.", "single points of a molecule or a capped cluster in HSE06-D3(BJ), ωB97M-V, r²SCAN+rVV10, in a triple-zeta basis, in the DFT code, 8 runs (7 to 23 atoms): 4 to 34 s each on 8 vCPUs (AMD EPYC, AMD EPYC 9755).", "CCSD(T) of a molecule or a capped cluster in a triple-zeta basis, with MP2 in a quadruple-zeta one, in the DFT code, 2 runs (13 to 16 atoms): 20 to 35 s each on 16 vCPUs (AMD EPYC, AMD EPYC 9755).", "CCSD(T) of a molecule or a capped cluster in a triple-zeta basis, with MP2 in a quadruple-zeta one, in the DFT code, 2 runs (7 to 10 atoms): 20 to 21 s each on 8 vCPUs (AMD EPYC 9755).", "CCSD(T) of a molecule or a capped cluster in a triple-zeta basis, with MP2 in a quadruple-zeta one, in the DFT code, 4 runs (23 atoms): 63 to 208 s each on 32 vCPUs (AMD EPYC, Intel Xeon)."]}